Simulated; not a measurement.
{"formula": "CeRhIn5", "space_group": "P4/mmm", "property": "the elastic constants, and the bulk, shear and Young's moduli", "method": {"name": "small strains, starting from the crystal as relaxed in optB88-vdW", "program": "VASP 6.6.1", "run_in": "optB88-vdW", "as_run": ["VASP strained the relaxed crystal, in optB88-vdW."], "in_general": "The cell is strained slightly along each independent direction, its atoms are relaxed, and the elastic constants are read from the stresses, in the ground state's own method and magnetic order. The moduli are Hill's means for a dense polycrystal at 0 K. They say how a perfect crystal gives at first, and nothing of when it yields or breaks. Our DFT code, VASP or ABINIT gives the forces and stresses, and our own scripts fit the constants to them. Outside our DFT code they also relax the atoms, and they correct VASP's stress for its cutoff."}, "notes": ["VASP strained the relaxed crystal, in optB88-vdW."], "values": {"bulk_modulus_in_GPa": 69, "shear_modulus_in_GPa": 39, "Young's_modulus_in_GPa": 98}, "structure": {"cell": {"a": 4.705, "c": 7.574}, "sites": [["Ce", "1a", 0, 0, 0], ["Rh", "1b", 0, 0, 0.5], ["In", "1c", 0.5, 0.5, 0], ["In", "4i", 0, 0.5, 0.3032]], "relaxed_in": "optB88-vdW", "starting_structure": "a calculated one from the Materials Project"}, "notes_on_the_results": {"notes": ["Elastic constants in GPa (atoms relaxed under strains of about 2%, x along a and y in the plane of a and b): C₁₁ = 125, C₁₂ = 34.5, C₁₃ = 46.4, C₃₃ = 116, C₄₄ = 39.4, C₆₆ = 36.1.", "A polycrystal, by Hill's mean: bulk modulus 69.0 GPa, shear modulus 38.7 GPa, Young's modulus 97.9 GPa, Poisson's ratio 0.26."]}, "run_times": {"this_calculation": ["The learned potential PET-OMat, finite-difference Hessian to precondition DFT's relaxation, 5 runs (7 atoms): 7 to 9 s each on 4 vCPUs (Intel Xeon), summing to 41 s.", "VASP, optB88-vdW relaxation in a fixed cell for the elastic constants, 5 runs (7 atoms, 2,025 k-points, spin-polarised): from 26 min (2 steps) to 4.2 h (3 steps) on 16 vCPUs, summing to 9.0 h.", "Together these used 143 vCPU-hours."]}}